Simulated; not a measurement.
{"series": "cyclo[C(CH(CH3)2)CH2CH2C(CH3)CHCH]* → cyclo[C(CH(CH3)2)CHCH2C(CH3)CHCH]* + H*, on the clean faces of conductors", "what_changes": "the face", "about": "These values are gathered from the members' own records, and the series may have further members that aren't given here. A pair of members is compared in the methods that have both. The methods disagree on it if two put it in opposite orders, each by more than any stated margin, and it's otherwise too close to tell if one is within that margin. Signs are counted likewise. A percentage is null where the mean size is within the margin. Agreement between methods doesn't show that they're right.", "quantities": [{"quantity": "the reaction's energy, in eV", "methods_and_checks": ["Plane-wave PAW DFT. rev-vdW-DF2 made the structures and vibrations, from starts that learned potentials proposed, and r²SCAN+rVV10, optB88-vdW and RPBE are single points on those structures. optB88-vdW is close kin to rev-vdW-DF2, so their agreement shows little, and RPBE has no dispersion, so it binds large fragments too weakly. A star marks what is adsorbed. Each fragment is alone in its cell on a clean face, where a film that grows is crowded and rough. Energies are electronic, with no zero-point energy unless they say so. Against 9 binding energies of H, O and small molecules on Ru, Rh and Ir, derived from measurements, the mean absolute error was 0.33 eV (29% of the mean size) in rev-vdW-DF2, 0.49 (43%) in r²SCAN+rVV10, 0.33 (29%) in optB88-vdW and 0.29 (25%) in RPBE. In rev-vdW-DF2, all of them were too strong. RPBE's error is mostly that of NH₃ and two alkanes, which it binds too weakly or not at all. In rev-vdW-DF2, 7 differences between them of over 0.2 eV (0.61 on average) were 25% off, and 100% had the right sign. So rev-vdW-DF2 missed our pass mark (0.2 eV and 25%, with differences under 50% off and 85% right in sign). Trends between faces are barely tested. No measured case had a halogen, a precursor or a large ligand, or was on Mo or a compound."], "members": [{"member": "Ru(0001)", "rev-vdW-DF2": -0.86, "r²SCAN+rVV10": -0.93, "optB88-vdW": -0.78, "RPBE": -0.68}, {"member": "Ru(10-11)", "rev-vdW-DF2": -0.67, "r²SCAN+rVV10": -0.75, "optB88-vdW": -0.66, "RPBE": -0.57}, {"member": "Ru(10-15)", "rev-vdW-DF2": -0.47, "r²SCAN+rVV10": -0.54, "optB88-vdW": -0.44, "RPBE": -0.41}], "agreement": {"margin": 0.05, "all methods but RPBE": {"on_each_member's_sign": {"agree": 3, "disagree": 0}, "on_each_pair's_order": {"agree": 3, "disagree": 0}}, "all methods": {"on_each_member's_sign": {"agree": 3, "disagree": 0}, "on_each_pair's_order": {"agree": 3, "disagree": 0}}, "r²SCAN+rVV10 against rev-vdW-DF2": {"on_each_member's_sign": {"agree": 3, "disagree": 0}, "on_each_pair's_order": {"agree": 3, "disagree": 0}, "mean_difference": -0.0733, "mean_absolute_difference_as_percent_of_the_mean_size": 11.0, "mean_absolute_difference_in_changes_between_members_as_percent_of_their_mean_size": 2.6}, "optB88-vdW against rev-vdW-DF2": {"on_each_member's_sign": {"agree": 3, "disagree": 0}, "on_each_pair's_order": {"agree": 3, "disagree": 0}, "mean_difference": 0.04, "mean_absolute_difference_as_percent_of_the_mean_size": 6.0, "mean_absolute_difference_in_changes_between_members_as_percent_of_their_mean_size": 17.9}, "RPBE against rev-vdW-DF2": {"on_each_member's_sign": {"agree": 3, "disagree": 0}, "on_each_pair's_order": {"agree": 3, "disagree": 0}, "mean_difference": 0.113, "mean_absolute_difference_as_percent_of_the_mean_size": 17.0, "mean_absolute_difference_in_changes_between_members_as_percent_of_their_mean_size": 30.8}}}, {"quantity": "the barrier, as the rise from the reactants to the highest of them, the top and the products, in eV", "methods_and_checks": ["Plane-wave PAW DFT. rev-vdW-DF2 made the structures and vibrations, from starts that learned potentials proposed, and r²SCAN+rVV10, optB88-vdW and RPBE are single points on those structures. optB88-vdW is close kin to rev-vdW-DF2, so their agreement shows little, and RPBE has no dispersion, so it binds large fragments too weakly. A star marks what is adsorbed. Each fragment is alone in its cell on a clean face, where a film that grows is crowded and rough. Energies are electronic, with no zero-point energy unless they say so. Against 15 barriers of small molecules on Ru, Rh, Ir and NiAl, derived from measurements (three are those of functionals that match molecular beams, one of them RPBE), the mean absolute error was 0.41 eV (46% of the mean size) in rev-vdW-DF2, 0.50 (55%) in r²SCAN+rVV10, 0.35 (39%) in optB88-vdW and 0.16 (18%) in RPBE. On average rev-vdW-DF2 put the 7 from the gas 0.56 eV (77%) too low, the 5 splittings on the surface 0.29 eV (31%) too low and the 3 recombinations 0.28 eV (22%) too high. In rev-vdW-DF2, 29 differences between them of over 0.2 eV (0.87 on average) were 58% off, and 86% had the right sign. So rev-vdW-DF2 missed our pass mark (0.2 eV and 25%, with differences under 50% off and 85% right in sign). RPBE met it. Trends between faces are barely tested. No measured case had a halogen, a precursor or a large ligand, or was on Mo or a silicide."], "members": [{"member": "Ru(0001)", "r²SCAN+rVV10": 0.39, "optB88-vdW": 0.4}, {"member": "Ru(10-11)", "rev-vdW-DF2": 0.0, "r²SCAN+rVV10": 0.0, "optB88-vdW": 0.0, "RPBE": 0.04}, {"member": "Ru(10-15)", "rev-vdW-DF2": 0.17, "r²SCAN+rVV10": 0.17, "optB88-vdW": 0.24, "RPBE": 0.33}]}]}